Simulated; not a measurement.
{"formula": "Hf2ON2", "space_group": "P1", "property": "Bader charges", "method": {"name": "r²SCAN, with Bader's analysis of the density", "program": "our DFT code", "known_error": "In our tests on over 100 crystals, our DFT code's and VASP's mean charges of an element differed by 0.01 e in the median, and by about 0.3 e at most, in perchlorates, where our DFT code's match a calculation with all the electrons."}, "notes": ["Sites are numbered by element in the order of the structure's list, and are given only where an element's atoms differ by 0.05 e or more.", "A Bader charge is not an oxidation state: in a salt it's usually smaller, and in an alloy it also counts how the atoms share the space.", "Our own script averages the atoms' charges, and gives any maximum of the density on a bond between two like atoms of a non-metal or metalloid to those atoms.", "The values leave out spin–orbit coupling.", "The remaining notes are on the crystal's structure and ground state.", "The gap in r²SCAN is typically 20 to 30% too narrow, by our tests."], "caution": "The crystal's structure or ground state is in some doubt; see the notes after the results.", "structure": {"cell": {"a": 5.388, "b": 6.442, "c": 6.98, "alpha": 76.74, "beta": 89.69, "gamma": 89.96}, "sites": [["Hf", "1a", 0, 0, 0], ["Hf", "1a", 0.0111, 0.4998, -0.0018], ["Hf", "1a", 0.0634, 0.6369, 0.4534], ["Hf", "1a", 0.0675, 0.1341, 0.4571], ["Hf", "1a", 0.4953, 0.9512, 0.1951], ["Hf", "1a", 0.5134, 0.4507, 0.191], ["Hf", "1a", 0.5733, 0.8139, 0.7432], ["Hf", "1a", 0.6089, 0.3218, 0.7158], ["O", "1a", 0.3228, 0.3772, 0.4931], ["O", "1a", 0.3526, 0.0428, 0.8511], ["O", "1a", 0.3565, 0.5305, 0.8466], ["O", "1a", 0.8513, 0.9175, 0.3378], ["N", "1a", 0.2242, 0.7083, 0.1564], ["N", "1a", 0.2257, 0.2119, 0.1605], ["N", "1a", 0.3409, 0.8768, 0.4857], ["N", "1a", 0.7223, 0.7373, 0.0413], ["N", "1a", 0.7289, 0.2456, 0.0271], ["N", "1a", 0.82, 0.4028, 0.3766], ["N", "1a", 0.8445, 0.0607, 0.7147], ["N", "1a", 0.8471, 0.5818, 0.7126]], "relaxed_in": "r²SCAN", "starting_structure": "a calculated one from the Materials Project"}, "values": {"mean_charges_e": {"Hf": 2.49, "O": -1.4, "N": -1.79}, "charges_of_unlike_sites_e": {"Hf1": 2.44, "Hf2": 2.43, "Hf3": 2.56, "Hf4": 2.56, "Hf5": 2.44, "Hf6": 2.42, "Hf7": 2.55, "Hf8": 2.54, "N1": -1.81, "N2": -1.8, "N3": -1.82, "N4": -1.78, "N5": -1.77, "N6": -1.77, "N7": -1.8, "N8": -1.8}, "mean_basin_volumes_Å3": {"Hf": 10.4, "O": 12.2, "N": 13.0}}, "ground_state": {"method": "r²SCAN", "program": "our DFT code", "energy_above_hull_meV_per_atom": 72, "magnetic_order": "none"}, "notes_on_the_results": {"notes": ["The remaining notes are on the crystal's structure and ground state.", "The crystal lies 72 meV per atom above another structure of this formula, one from the Materials Project in space group P1 too but with its atoms arranged differently."]}, "run_times": {"this_property": ["Our DFT code, r²SCAN single point with Bader charges (20 atoms, 168 k-points): 49 s on 16 vCPUs (Intel Xeon)."]}}